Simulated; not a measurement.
{"defect": "a dangling bond on Ge, backed by three Ge", "place": "0.8 Å into the Ge from interface 2, Ge(111) under GeO₂", "stack": "GeO₂ on Ge(111)", "series": ["the dangling bonds of one stack, in a stack of GeO₂ on Ge(111)"], "model": "The clean cell has 187 atoms and is 12.0 × 10.6 Å in the plane. It repeats 16 Å of Ge and 12 Å of amorphous GeO₂, with no vacuum. In the plane the Ge has r²SCAN's lattice constant (a = 5.677 Å). The film is one small, fully bonded network of about 3.7 g/cm³, which stands in for the glass. The channel's atoms with one, two and three bonds to O number 7, 0 and 1 at interface 1, and 7, 0 and 1 at interface 2. The cell is one of 48 networks that were annealed by switching bonds under a model of springs, with four H atoms on chosen sorts of site. The learned potential PET-MAD relaxed the lowest, and r²SCAN chose among eight for a low energy, a clean gap, a small field in the channel and a usual density. The cell was aged until 47 anneals and pushes with PET-MAD proposed nothing that r²SCAN put 0.01 eV lower. r²SCAN then relaxed its atoms and its period. A real interface has many local structures, and this is only one.", "method": "Plane-wave PAW DFT in our DFT code, with waves that fade out about a cutoff of 510 eV and end at 561, the one k-point (¼, ¼, ¼) and 0.01 eV of Gaussian smearing. The meta-GGA r²SCAN and the screened hybrid HSE06 each relaxed all the atoms, at a fixed lattice. The learned potential PET-MAD, which knows no charge, relaxed 10 starts near this site and proposed 2 forms. Rough neutral single points, and then the relaxed states' orbitals, suggested which charges could be stable with the Fermi level between about -1.6 and 1.7 eV on HSE06's scale below. No charge past ±4 was tried, nor past ±2 in a cell that differs from the clean one only by an O atom or an added H. r²SCAN relaxed the likeliest forms, and some that were built by rule, with the charge +1, 0 or −1. HSE06 relaxed the lowest of them and further starts, with the charge +1, 0 or −1. Each charge's lowest state was then solved again, in every functional, with a free spin and a search for lower electronic states. A charge counts only if it stays at the defect. Its periodic images are removed by this study's own solution of Komsa and Pasquarello's model, with a Gaussian charge and a fitted dipole between layers of calculated permittivity, lined up at the far atoms. As a check, HSE06 relaxed each state again in a cell of twice the area, without that search. A layer's band edges are calculated apart, in the same functional on a k-mesh, and lined up by the potential at its inner atoms. They are the bulk material's, and lack a thin layer's confinement, though a monolayer's are those of the lone sheet. A crystal's have r²SCAN's shift from spin–orbit coupling, which nothing else has, and a glass's lie in the tails of its bands. No energy has vibrations or temperature.", "known_errors": "Against 10 measured levels of dangling bonds at Si and SiC under SiO₂, HSE06 was 0.58 eV off on average (28% of the gap). That failed our check, as it did no better between like cases than predicting no change. On Si its +1/0 levels were on average 0.31 eV too low (28%), and its 0/−1 levels 0.13 eV too high (12%). On SiC those of a C adatom over a second-layer C, which may not be the measured centre, were 2.01 eV too high (62%). Against 46 measured levels of main-group defects in bulk crystals, placed in the middle of such stacks' channels, HSE06 gave a value for 43, and was 0.13 eV off on average (7% of the gap). That missed our marks, but beat predicting no change between like cases. Against 24 measured levels of transition metals placed likewise, HSE06 was 0.18 eV off on average (13% of the gap). That passed our check. Against 9 measured levels in insulators, which are less surely assigned, HSE06 gave a value for 7, and was 0.54 eV off on average (8% of the insulator's calculated gap), mostly too low. That missed our marks, but beat predicting no change between like cases. Against 36 measured valence offsets at insulators, HSE06 was 0.73 eV off on average (36% of their size), mostly too low. That missed our marks, but beat predicting no change between like cases. HSE06's isotropic hyperfine couplings were a median of 22% from 9 measured ones. That missed our marks, but beat predicting no change between like cases. This stack's HSE06 barrier for holes from Ge into amorphous GeO₂, as a mean over its interfaces, is 0.59 eV (15%) under the median of 3 laboratories' measurements, which span 0.9 eV. A 4×4 k-mesh moved r²SCAN's formation energies of seven defects by up to 0.03 eV (about 1%) in a stack on Si that is 12 Å wide, and a Si vacancy's by 0.18 eV (about 5%) in one of 11 Å. The search for forms had one round unless the method says two, and it can miss a lower one, above all in a glass. After one round, a harder search put some charge over 0.1 eV lower in r²SCAN in 18 of 70 random defects, by 0.55 eV on average (19% of those formation energies) and up to 1.3. After two, a third round did so in 8 of 50 others, by 0.47 eV on average (23% of those formation energies) and up to 1.0. A state with fewer than two unpaired electrons had our DFT code's light search for lower electronic states, and its standard one lowered none of 180 such states. In 139 defects, VASP's r²SCAN levels on the same structures differed by 0.02 eV on average (0.8% of the first layer's HSE06 gap).", "notes": ["It was made by taking an H atom off, so its formation energy counts from the passivated site.", "At a level outside the gap of Ge, one of the two charges would in time give its carrier to those bands. It stays at the defect here, since this thin cell's gap is wider or its own atoms hold it."], "conventions": "Edges, levels and orbitals count from each functional's own valence edge of Ge, where that layer comes nearest to the defect. A formation energy has the Fermi level there, and exchanges atoms with H₂ molecules. Atoms keep their numbers in the clean stack. The near atoms' places count from the defect's centre, with z across the layers. Each is at its periodic image nearest that, so a bond may cross the cell's edge. An IAO charge is an atom's charge in our DFT code's intrinsic atomic orbitals. A distortion includes any shift of whole layers against each other, which so small a cell can exaggerate.", "the_site_in_the_clean_stack_in_HSE06": {"atoms": [{"atom": "H92", "bonds_angstrom": ["Ge 1.525"], "iao_charge": 0.0}, {"atom": "Ge9", "bonds_angstrom": ["H 1.525", "Ge 2.432", "Ge 2.437", "Ge 2.458"], "bond_angles_degrees": [106.6, 109.3, 109.7, 109.8, 109.9, 111.5], "iao_charge": 0.11}]}, "band_edges_eV": {"HSE06": {"Ge": {"valence": 0.0, "conduction": 0.67}, "amorphous GeO₂": {"valence": -3.53, "conduction": 1.66}}, "HISS": {"Ge": {"valence": 0.0, "conduction": 0.93}, "amorphous GeO₂": {"valence": -4.04, "conduction": 2.24}}, "TASK": {"Ge": {"valence": 0.0, "conduction": 0.73}, "amorphous GeO₂": {"valence": -3.12, "conduction": 2.11}}, "r²SCAN": {"Ge": {"valence": 0.0, "conduction": 0.26}, "amorphous GeO₂": {"valence": -2.85, "conduction": 1.09}}, "G₀W₀ from HSE06, in the bulk crystal, on HSE06's scale, with no like correction to the defect's levels": {"known_error": "G₀W₀'s edges aren't shown to be better than the hybrids'.", "Ge": {"valence": -0.51, "conduction": 0.27}}}, "lowest held charges as the Fermi level rises through the gap of Ge": {"HSE06": ["0", "−1"], "HISS": ["0", "−1"], "TASK": ["0", "−1"], "r²SCAN": ["−1"]}, "charge_transition_levels": [{"charges": "+1/0", "eV": {"HSE06": -0.2, "HISS": -0.1, "TASK": -0.49, "r²SCAN": -0.39}, "against Ge": {"under the valence edge": ["HSE06", "HISS", "TASK", "r²SCAN"]}, "in_HSE06": {"both_charges_can_be_the_lowest": true, "mass_weighted_distortion_angstrom_root_u": 4.3, "from the edges of Ge, eV": {"over_valence": -0.2, "under_conduction": 0.87}, "from the edges of amorphous GeO₂, eV": {"over_valence": 3.33, "under_conduction": 1.86}, "at the fixed atoms of charge +1": {"vertical_level_eV": 0.09, "relaxation_energy_eV": 0.29}, "at the fixed atoms of charge 0": {"vertical_level_eV": -0.46, "relaxation_energy_eV": 0.25}, "eV in a cell of twice the area": -0.21}}, {"charges": "0/−1", "eV": {"HSE06": 0.16, "HISS": 0.45, "TASK": 0.04, "r²SCAN": -0.03}, "against Ge": {"in the gap": ["HSE06", "HISS", "TASK"], "under the valence edge": ["r²SCAN"]}, "in_HSE06": {"both_charges_can_be_the_lowest": true, "mass_weighted_distortion_angstrom_root_u": 5.2, "from the edges of Ge, eV": {"over_valence": 0.16, "under_conduction": 0.5}, "from the edges of amorphous GeO₂, eV": {"over_valence": 3.69, "under_conduction": 1.5}, "at the fixed atoms of charge 0": {"vertical_level_eV": 0.63, "relaxation_energy_eV": 0.47}, "at the fixed atoms of charge −1": {"vertical_level_eV": -0.26, "relaxation_energy_eV": 0.42}, "eV in a cell of twice the area": 0.13}}], "U = E(q+1) + E(q−1) − 2E(q), in eV, by q": {"0": {"HSE06": 0.36, "HISS": 0.55, "TASK": 0.53, "r²SCAN": 0.36}}, "charge_states": [{"charge": "+1", "formation_energy_eV": {"HSE06": 1.03, "HISS": 1.02, "r²SCAN": 1.18}, "in_HSE06": {"net_spin_moment_mu_B": 0, "atoms": [{"atom": "Ge9", "bonds_angstrom": {"Ge13": 2.409, "Ge14": 2.423, "Ge12": 2.432}, "bond_angles_degrees": [115.9, 117.2, 118.6], "iao_charge": 0.3, "iao_charge_in_the_clean_stack": 0.11}], "largest_move_of_a_host_atom_angstrom": {"within 5 Å": 0.4, "beyond": 0.07}, "localised_orbitals": [{"eV": 0.14, "spin": "both", "filling": 0.0, "share_on_the_near_atoms": 0.71, "largest_shares": {"Ge9": 0.43}}], "included_correction_for_periodic_images_eV": 0.04, "near_atoms_angstrom": {"Ge9": [0.0, -0.04, 0.43], "Ge14": [-0.02, 2.32, 0.95], "Ge13": [2.07, -1.23, 0.81], "Ge12": [-2.1, -1.23, 0.76], "O152": [0.04, -2.34, -2.36], "O186": [2.33, -0.9, -2.32], "O154": [-2.33, -1.31, -2.72], "Ge1": [-1.95, 3.43, -0.07], "O175": [-1.3, 3.38, -1.74], "Ge21": [-2.02, -1.17, 3.3], "Ge8": [2.05, 3.47, 0.33], "Ge22": [1.99, -1.18, 3.34], "Ge5": [2.06, -3.56, -0.04], "Ge7": [4.1, 0.09, 0.39], "Ge23": [-0.01, 2.29, 3.43], "Ge2": [-2.02, -3.62, 0.09], "Ge3": [-4.16, -0.02, 0.13]}}, "change of HSE06's formation energy in a cell of twice the area, eV": 0.02}, {"charge": "0", "formation_energy_eV": {"HSE06": 0.83, "HISS": 0.92, "r²SCAN": 0.79}, "in_HSE06": {"net_spin_moment_mu_B": 1, "atoms": [{"atom": "Ge9", "bonds_angstrom": {"Ge13": 2.44, "Ge14": 2.446, "Ge12": 2.464}, "bond_angles_degrees": [108.3, 109.0, 109.7], "iao_charge": 0.1, "iao_charge_in_the_clean_stack": 0.11}], "largest_move_of_a_host_atom_angstrom": {"within 5 Å": 0.06, "beyond": 0.02}, "hirshfeld_spins": {"Ge9": 0.53}, "hyperfine_couplings_MHz": [{"atom": "Ge9", "isotope": "Ge-73", "isotropic": -188.8, "principal_values": [-239.3, -163.7, -163.3]}, {"atom": "Ge21", "isotope": "Ge-73", "isotropic": -14.9, "principal_values": [-19.0, -13.1, -12.6]}, {"atom": "Ge23", "isotope": "Ge-73", "isotropic": -12.1, "principal_values": [-16.6, -10.0, -9.6]}, {"atom": "Ge14", "isotope": "Ge-73", "isotropic": -4.9, "principal_values": [-9.6, -3.2, -1.9]}], "localised_orbitals": [{"eV": -0.49, "spin": "up", "filling": 1.0, "share_on_the_near_atoms": 0.46, "largest_shares": {"Ge9": 0.23, "Ge13": 0.04}}, {"eV": 0.67, "spin": "down", "filling": 0.0, "share_on_the_near_atoms": 0.69, "largest_shares": {"Ge9": 0.35, "Ge14": 0.06, "Ge12": 0.06}}], "included_correction_for_periodic_images_eV": 0.0, "near_atoms_angstrom": {"Ge9": [0.0, 0.0, 0.0], "Ge13": [1.98, -1.17, 0.8], "Ge14": [-0.03, 2.26, 0.94], "Ge12": [-2.03, -1.18, 0.76], "O152": [0.05, -2.37, -2.4], "O186": [2.33, -0.9, -2.36], "O154": [-2.32, -1.31, -2.74], "Ge1": [-1.92, 3.44, -0.03], "Ge21": [-2.03, -1.17, 3.27], "Ge8": [2.02, 3.47, 0.35], "Ge22": [1.99, -1.18, 3.3], "O175": [-1.31, 3.4, -1.73], "Ge5": [2.07, -3.51, -0.01], "Ge7": [4.06, 0.07, 0.39], "Ge23": [-0.02, 2.3, 3.4], "Ge2": [-2.02, -3.58, 0.12], "Ge3": [-4.13, -0.04, 0.15]}}, "change of HSE06's formation energy in a cell of twice the area, eV": 0.0}, {"charge": "−1", "formation_energy_eV": {"HSE06": 0.99, "HISS": 1.37, "r²SCAN": 0.76}, "in_HSE06": {"net_spin_moment_mu_B": 0, "atoms": [{"atom": "Ge9", "bonds_angstrom": {"Ge14": 2.501, "Ge13": 2.508, "Ge12": 2.535}, "bond_angles_degrees": [95.9, 96.0, 96.1], "iao_charge": 0.0, "iao_charge_in_the_clean_stack": 0.11}], "largest_move_of_a_host_atom_angstrom": {"within 5 Å": 0.53, "beyond": 0.06}, "localised_orbitals": [{"eV": -0.23, "spin": "both", "filling": 1.0, "share_on_the_near_atoms": 0.46, "largest_shares": {"Ge9": 0.23, "Ge13": 0.06, "Ge14": 0.05, "Ge12": 0.04}}], "included_correction_for_periodic_images_eV": 0.04, "near_atoms_angstrom": {"Ge9": [-0.01, 0.07, -0.49], "Ge13": [1.85, -1.08, 0.74], "Ge12": [-1.91, -1.1, 0.73], "Ge14": [-0.03, 2.13, 0.92], "O152": [0.06, -2.43, -2.45], "O186": [2.33, -0.92, -2.43], "O154": [-2.31, -1.34, -2.78], "Ge1": [-1.88, 3.43, 0.01], "Ge22": [1.98, -1.17, 3.25], "Ge21": [-2.03, -1.16, 3.23], "Ge8": [1.97, 3.46, 0.37], "Ge5": [2.06, -3.45, 0.01], "Ge7": [4.01, 0.06, 0.4], "O175": [-1.32, 3.44, -1.71], "Ge2": [-2.02, -3.52, 0.14], "Ge23": [-0.02, 2.31, 3.37], "Ge3": [-4.09, -0.06, 0.18]}}, "change of HSE06's formation energy in a cell of twice the area, eV": -0.03}], "agreement_of_the_functionals": {"formation_energies_of_one_sign": "3 of 3"}, "run_times": ["r²SCAN relaxation in our DFT code, 7 runs (186 to 187 atoms): 116 to 511 s each on 16 vCPUs (AMD EPYC, AMD EPYC 9755, Intel Xeon, Intel Xeon 6975P-C, Intel Xeon Platinum 8488C).", "search of the defect's forms with the learned potential PET-MAD (186 atoms): 154 s on 16 vCPUs (AMD EPYC).", "r²SCAN single point with a search for lower states in our DFT code, 4 runs (186 to 187 atoms): 158 to 491 s each on 16 vCPUs (AMD EPYC, Intel Xeon).", "r²SCAN rough single points on the proposed forms in our DFT code (186 atoms): 106 s on 16 vCPUs (Intel Xeon Platinum 8488C).", "HSE06 relaxation in our DFT code, 3 runs (186 to 187 atoms): 456 to 817 s each on 16 vCPUs (AMD EPYC, Intel Xeon).", "HSE06 single point with a search for lower states in our DFT code, 4 runs (186 to 187 atoms): 40 to 44 s each on one H100.", "HSE06 relaxation in our DFT code (186 atoms): 1,468 s on 32 vCPUs (Intel Xeon).", "HISS single point with a search for lower states in our DFT code, 3 runs (186 atoms): 851 to 1,873 s each on 32 vCPUs (AMD EPYC, Intel Xeon).", "HISS single point with a search for lower states in our DFT code (187 atoms): 71 s on one H200.", "TASK single point with a search for lower states in our DFT code, 4 runs (186 to 187 atoms): 157 to 714 s each on 16 vCPUs (AMD EPYC, Intel Xeon).", "HSE06 single point with a search for lower states in our DFT code, 4 runs (186 atoms): 1,005 to 1,749 s each on 32 vCPUs (AMD EPYC, Intel Xeon).", "HSE06 relaxation in our DFT code (374 atoms): 2,540 s on 60 vCPUs (Intel Xeon).", "HSE06 relaxation in our DFT code, 3 runs (373 atoms): 44 to 86 s each on one H100."]}